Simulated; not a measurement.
{"formula": "CaP4", "space_group": "P2_1/c", "property": "surface energy and band edges", "of": {"face": "(1 0 0)", "termination": "half a plane of Ca, with P at 1.63 Å beneath it as cut"}, "method": {"name": "r²SCAN on a slab, with HSE06 for the band edges that are marked so", "program": "dft", "known_error": "In our tests on ten faces, ionisation energies were on average 0.4 eV off in HSE06 and 0.8 in r²SCAN, and up to 1.1 and 1.7 too low (MgO), and seven faces' affinities 0.3 and 0.4 eV off on average, and up to 0.9 and 1.2; the surface energy is untested."}, "notes": ["The cut leaves half of one plane on each side, and a face that ends in a whole plane can have very different values.", "The cut breaks 14.7 Ca–P (2.87 to 3.15 Å) bonds per nm², for the two new faces together.", "The slab is bare and stoichiometric. A learned potential (PET-OMat) chose its cut and starting positions, from which r²SCAN relaxed it, with its middle held. A reconstruction may have been missed."], "caution": "Some of these results are doubtful; see the notes after them.", "values": {"surface_energy_J_per_m2": 0.81, "ionisation_energy_eV": 3.29, "electron_affinity_eV": 2.7, "ionisation_energy_hse06_eV": 3.58, "electron_affinity_hse06_eV": 2.49, "gap_at_face_eV": 0.59, "tensile_surface_stress_averaged_over_directions_N_per_m": -0.8, "outer_atoms_move_out_from_slab_middle_A": {"Ca": -1.2}}, "structure": {"cell": {"a": 5.722, "b": 5.239, "c": 7.814, "beta": 98.23}, "sites": [["Ca", "2a", 0, 0, 0], ["P", "4e", 0.2876, 0.2052, 0.7595], ["P", "4e", 0.4043, 0.5961, 0.1016]], "relaxed_in": "r²SCAN", "starting_structure": "a calculated one from the Alexandria database", "slab": {"atoms": 40, "thickness_A": 22.7, "surface_cell": {"a": 5.24, "b": 7.81, "gamma": 90.0}}}, "ground_state": {"method": "r²SCAN", "program": "dft", "energy_above_hull_meV_per_atom": 12, "magnetic_order": "none"}, "notes_on_the_results": {"notes": ["Relaxing moves Ca atoms by up to 1.2 Å, so the values are of a face that has rearranged, and may no longer end as it was cut.", "The remaining notes are on the crystal's structure and ground state.", "At its size, the gap in r²SCAN is typically 20 to 40% too narrow, by our tests, and can be under half the real one."]}, "run_times": {"this_property": ["The learned potential PET-OMat, first guess at the structure, which DFT may not use (10 atoms): 13 s on 4 vCPUs (AMD EPYC).", "The learned potential PET-OMat, screening and relaxations of candidate slabs, 3 runs (at most 128 atoms): from 55 s (1 face) to 5.1 min (12 faces) on 16 vCPUs (AMD EPYC), summing to 7.5 min.", "r²SCAN relaxation in a fixed cell, 12 runs (cell with vacuum): from 20 s (30 atoms, 21 k-points, 5 steps) to 2.5 min (40 atoms, 28 k-points, 5 steps) on 16 vCPUs, summing to 11 min.", "r²SCAN single point, 22 runs: from 6 s (20 atoms, 75 k-points) to 2.5 min (60 atoms, 60 k-points, cell with vacuum) on 16 vCPUs, summing to 14 min.", "r²SCAN single point, 4 runs: from 12 s (10 atoms, 144 k-points) to 33 s (30 atoms, 8 k-points, cell with vacuum) on 4 vCPUs (AMD EPYC), summing to 83 s.", "HSE06 single point with band energies (10 atoms, 75 k-points, bands at 3 k-points): 17 s on 16 vCPUs (AMD EPYC).", "r²SCAN single point with band energies, 2 runs (10 atoms, bands at 1 k-point): 8 s (75 k-points) and 9 s (80 k-points) on 4 vCPUs (AMD EPYC).", "r²SCAN single point with band energies, 3 runs (cell with vacuum): from 52 s (40 atoms, 24 k-points, bands at 22 k-points) to 67 s (30 atoms, 30 k-points, bands at 38 k-points) on 16 vCPUs (AMD EPYC), summing to 2.9 min.", "HSE06 single point, 5 runs (cell with vacuum): from 31 s (20 atoms, 12 k-points) to 1.9 min (40 atoms, 8 k-points) on 16 vCPUs (AMD EPYC), summing to 5.4 min.", "Together these used 11 vCPU-hours.", "These runs were for 5 cuts of its faces together."]}}